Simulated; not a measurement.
{"formula": "Rb2AuF6", "space_group": "C2/m", "property": "effective masses", "method": {"name": "r²SCAN without spin–orbit coupling or phonons, as the bare bands' conductivity masses, averaged over each edge's carriers at 300 K", "program": "The DFT code and BoltzTraP2 26.3.1"}, "notes": ["A carrier's mass is the harmonic mean over directions.", "The distance to the next band is the least at one k-point, among the states within 0.1 eV of the edge.", "Spin–orbit coupling on its heavy atoms can change the masses markedly.", "The moments are held in their order, which a real crystal may have lost at 300 K. Another order, even of nearly the same energy, can halve or double a heavy mass.", "Values are capped at 50 mₑ. A heavier mass is only rough, and the interpolation's noise can make it far too light.", "The remaining notes are on the crystal's structure and ground state.", "r²SCAN can choose the wrong magnetic order, or give one to a crystal that really has none."], "caution": "Some of these results are doubtful; see the notes after them.", "values": {"electron_mass_mₑ": 5.2, "electron_masses_by_direction_mₑ": {"along a": 2.9, "along b": 4.6, "along c": "over 50"}, "electron_density_of_states_mass_mₑ": 7.4, "effective_density_of_conduction_states_at_300_K_per_cm3": 5.1e+20, "distance_to_the_next_conduction_band_of_its_spin_eV": 0.06, "hole_mass_mₑ": "over 50", "hole_masses_by_direction_mₑ": {"along b": 24, "at 16° from a": "over 50", "at 16° from the normal to the ab plane": "over 50"}, "hole_density_of_states_mass_mₑ": 20, "effective_density_of_valence_states_at_300_K_per_cm3": 2.3e+21, "distance_to_the_next_valence_band_of_its_spin_eV": 1.31}, "structure": {"cell": {"a": 10.746, "b": 5.869, "c": 4.772, "beta": 89.87}, "sites": [["Rb", "4i", 0.3278, 0, 0.7151], ["Au", "2a", 0, 0, 0], ["F", "4i", 0.1755, 0, 0.2217], ["F", "8j", 0.0735, 0.2396, 0.7728]], "relaxed_in": "r²SCAN", "starting_structure": "a calculated one from the Alexandria database"}, "ground_state": {"method": "r²SCAN", "program": "dft", "energy_above_hull_meV_per_atom": 0, "magnetic_order": "antiferromagnetic"}, "notes_on_the_results": {"notes": ["Electrons: 2.86 mₑ along a, 4.56 along b and 240 along c, with a harmonic mean of 5.23. Their density-of-states mass, with all bands and valleys, is 7.40 mₑ. At the edge's own wavevector, the next band of its spin lies 0.27 eV higher. Among the states within 0.1 eV of the edge, that vertical distance falls to about 0.06 eV.", "Holes: 24.5 mₑ along b, 340 at 16° from a and 440 at 16° from the normal to the ab plane, with a harmonic mean of 65. Their density-of-states mass, with all bands and valleys, is 20.1 mₑ. At the edge's own wavevector, the next band of its spin lies 1.36 eV lower. Among the states within 0.1 eV of the edge, that vertical distance falls to about 1.31 eV.", "The gap of these bands, 1.17 eV, is well under HSE06's, 2.58, so their edges may be other states than the real ones, or have other shapes.", "The magnetic cell is twice as large as the crystal's primitive cell. That folds the bands, so the next band can be the same one, brought from another wavevector.", "The remaining notes are on the crystal's structure and ground state.", "Without a U, the gap in r²SCAN of a compound with moments on an open d shell can be several times too narrow."], "on_the_method": {"known_error": "We have no test on magnets or on bands as narrow as its electrons' and holes', whose masses depend strongly on the functional, and whose real carriers often hop as small polarons."}}, "run_times": {"this_property": ["r²SCAN single point with band energies, 5 runs (18 atoms, 128 k-points, spin-polarised): from 25 s (bands at 173 k-points) to 85 s (bands at 320 k-points) on 16 vCPUs, summing to 4.4 min.", "BoltzTraP2, band interpolation and Boltzmann transport (18 atoms, 8 bands, 420 irreducible k-points): 6 s on 4 vCPUs (AMD EPYC).", "Together these used 71 vCPU-minutes."]}}